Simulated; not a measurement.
{"material": "amorphous SiO₂/largely crystalline HfO₂ with an oxide layer of 75% Ge and 25% Zr", "family": "dipole layers between amorphous silica and largely crystalline hafnia", "design": {"dopant": "Zr", "codopant": "Ge", "share": 75}, "added_cations_1e14_per_cm2": {"Ge": 5.44, "Zr": 1.81}, "method": "Learned potentials made this structure. NEP89 quenched the two films, and PET-MAD relaxed them, and then, with every mass set to 25 u, melted the middle of the stack at 5000 K, held it at 3200 K for 4.5 ps, cooled it to 1400 K in 9 ps and then to 100 K, and relaxed it. r²SCAN at 500 eV (PAW, Γ point, dipole correction) then relaxed it for up to 12 steps, towards 0.12 eV/Å. Atoms tagged 0 stayed where the potentials put them, and those tagged 2 moved as one body. The undoped stacks' and crystalline oxides' values were calculated beforehand in the DFT code, with the same PAW files. A threshold shift is the vacuum step of a blank, which is the same stack with a layer of HfO₂, less this stack's.", "check_against_measurements": "This method missed its check: for six elements, differences between mean shifts were 0.32 V off, where 0.25 was allowed and predicting no change gives 0.44. That supports a large change's direction, and not its size. The other quantities are unchecked. No measured shift was compared for Ge. No measured shift was compared for Zr.", "limits": "There is no silicon channel, gate metal or fixed charge, and the layer was put at the interface by hand. The potentials have no explicit long-range electrostatics. PET-MAD's energies favour large dipoles more than r²SCAN's do, so it probably exaggerates differences between layers. The slab's free faces can set its gap. The melt's height is fixed by an assumed volume for each oxide, which the added thickness mostly repeats.", "note": "This is one small glass. Its step scatters from glass to glass by 0.6 to 1.2 V, depending on the layer, so only the mean of many is a prediction. A state's shares are as the DFT code divides it among the atoms, and another division would give other shares.", "zero_of_the_shifts": "The blank only adds HfO₂ to HfO₂, which should shift nothing, yet its vacuum step lies 0.26 ± 0.05 V from that of the stack with no layer, for an unknown cause. So the zero of these shifts is unsure by about that much, and those from the blank were mostly more negative than the measured ones. This layer's mean shift is negative from the blank and positive from the stack with no layer, so the calculation doesn't show which way it moves a threshold.", "threshold_shift_of_all_cells_V": {"mean": -0.076, "standard_error": 0.07, "cells": 124, "mean_from_the_stack_with_no_layer": 0.179}, "r2SCAN": {"vacuum_step_hafnia_less_silica_eV": -1.327, "slab_gap_eV": 3.633, "highest_filled_state_shares": {"O": 0.95, "Si": 0.0, "Hf": 0.05, "Zr": 0.0, "Ge": 0.0}, "lowest_empty_state_shares": {"O": 0.54, "Si": 0.06, "Hf": 0.05, "Zr": 0.08, "Ge": 0.28}, "threshold_shift_V": -0.45, "largest_force_left_eV_per_angstrom": 0.566, "dopants": {"Ge": {"effective_coordination_number": 4.1, "oxygen_bond_angstrom": 1.78, "share_of_its_oxygens_on_Si": 0.48, "share_of_its_oxygens_on_Hf": 0.39}, "Zr": {"effective_coordination_number": 4.36, "oxygen_bond_angstrom": 2.017, "share_of_its_oxygens_on_Si": 0.44, "share_of_its_oxygens_on_Hf": 0.56}}, "Si_O_Si_bridges": 38, "oxygens_on_one_Si": 20, "O_O_bonds": 0}, "structure_from_the_learned_potentials": {"cell_angstrom": [10.5, 10.5, 30.0], "elements": "O O Si O Si Si Si O O O O Si O O O O O O O Si O Si O Si O Si Si O O Si O Si O O O O O Si O O Si O Si Si O O Si O O O O Si Si O O O Si O Si O O O O O O O O Si O Si Si O O O O O Hf O O Hf Hf Hf O O Hf O O O O O Hf O O Hf Hf Hf Hf O O O O O Hf O Hf O O O Hf O O O O O O O Hf Hf Hf Hf Hf O Hf Hf O O O O O O Hf O O Hf O O O Hf O O Hf O O O O O O Zr O O O O O O Zr O Ge O O Ge Ge Ge O O Ge O Ge O", "tags": "101011100100100101101010100100100100001110111010000001001110011101100010112121111111211222211212121111211221211222221111112121111111211112211111111111111111111111111111", "positions_angstrom": [[3.635, 1.353, 10.219], [4.858, 1.587, 7.898], [6.351, 5.213, 10.221], [4.294, 5.002, 6.976], [9.816, 2.634, 12.285], [2.426, 2.229, 12.67], [3.981, 9.494, 16.787], [9.667, 4.363, 6.381], [8.791, 8.791, 8.524], [0.941, 2.725, 12.37], [9.619, 6.216, 8.044], [8.195, 3.984, 7.002], [5.497, 5.726, 11.556], [8.882, 0.385, 5.43], [7.023, 5.058, 6.645], [9.214, 2.845, 10.792], [2.601, 3.229, 6.165], [2.472, 0.643, 12.254], [5.867, 3.615, 10.485], [2.325, 1.642, 6.266], [0.539, 5.119, 15.227], [7.65, 1.052, 6.275], [5.588, 9.882, 16.836], [9.894, 7.629, 8.78], [2.811, 9.367, 10.255], [5.708, 5.776, 7.233], [1.197, 8.036, 6.505], [0.448, 6.143, 12.454], [0.794, 8.129, 8.102], [0.125, 5.529, 6.95], [7.939, 5.302, 10.532], [8.999, 10.402, 8.53], [2.305, 1.253, 7.869], [4.124, 6.403, 14.342], [0.942, 1.291, 5.523], [7.701, 0.554, 7.827], [5.988, 5.991, 8.821], [3.509, 1.893, 8.775], [10.152, 9.26, 12.536], [3.903, 7.64, 11.67], [3.16, 7.764, 10.212], [0.524, 9.231, 5.652], [0.479, 8.911, 13.911], [3.471, 0.058, 11.131], [9.242, 3.808, 13.188], [8.339, 3.732, 8.598], [8.56, 3.712, 16.608], [3.242, 3.494, 8.785], [4.696, 9.592, 7.341], [5.389, 7.23, 6.572], [7.774, 2.646, 6.222], [4.857, 0.524, 6.64], [4.173, 8.086, 7.249], [0.014, 4.89, 10.137], [3.883, 7.493, 8.743], [3.593, 0.827, 5.657], [9.037, 4.22, 9.989], [5.122, 8.803, 13.904], [0.534, 6.252, 10.874], [1.544, 5.079, 7.61], [6.196, 0.616, 5.742], [9.302, 1.162, 12.67], [3.414, 3.365, 11.971], [10.041, 7.437, 10.358], [0.556, 6.672, 5.884], [9.15, 0.064, 10.216], [1.995, 6.651, 10.302], [10.387, 0.167, 6.009], [2.803, 8.039, 6.388], [2.924, 4.26, 7.38], [9.028, 10.284, 11.861], [10.269, 0.291, 7.62], [5.106, 2.82, 21.313], [8.54, 1.0, 21.734], [6.158, 4.502, 22.747], [7.353, 0.79, 18.213], [1.883, 6.248, 23.724], [9.107, 8.483, 17.699], [3.329, 4.338, 15.75], [2.143, 6.201, 19.609], [6.548, 5.886, 14.694], [5.928, 2.848, 18.797], [7.524, 9.797, 12.324], [8.584, 7.864, 21.678], [9.568, 1.0, 23.502], [7.564, 2.734, 20.09], [0.534, 4.84, 19.89], [6.156, 1.002, 22.754], [8.354, 2.75, 23.848], [3.213, 8.0, 23.685], [7.046, 6.254, 22.129], [2.392, 0.974, 20.17], [3.705, 9.696, 18.379], [1.883, 9.746, 23.727], [4.077, 7.982, 21.833], [7.047, 2.751, 22.129], [1.693, 2.927, 19.947], [8.352, 6.244, 23.844], [1.02, 2.111, 15.946], [5.13, 9.701, 21.097], [3.596, 8.008, 16.292], [10.232, 10.011, 19.898], [9.57, 4.5, 23.489], [8.04, 4.683, 15.408], [1.388, 3.926, 16.582], [3.209, 0.998, 23.675], [0.132, 2.742, 22.785], [1.185, 10.193, 17.696], [7.046, 9.752, 22.132], [8.571, 4.56, 21.639], [2.64, 6.284, 21.856], [8.352, 9.746, 23.854], [0.131, 6.248, 22.788], [0.13, 9.746, 22.797], [6.156, 8.002, 22.756], [0.843, 4.495, 24.561], [4.15, 4.55, 21.864], [3.984, 1.017, 21.626], [5.789, 9.891, 18.98], [9.141, 4.29, 19.567], [6.554, 6.176, 18.177], [5.537, 4.748, 19.119], [9.568, 8.0, 23.497], [9.261, 8.161, 19.643], [3.211, 4.502, 23.673], [5.163, 6.275, 21.31], [5.038, 1.209, 19.521], [2.674, 9.668, 21.847], [0.6, 10.194, 14.866], [2.445, 5.906, 17.549], [7.058, 0.777, 16.115], [5.962, 7.857, 18.858], [0.843, 1.0, 24.571], [8.834, 0.904, 19.718], [3.144, 7.912, 19.966], [7.86, 6.545, 13.536], [10.03, 7.822, 14.831], [1.882, 2.747, 23.722], [0.842, 7.994, 24.569], [7.433, 7.076, 16.211], [1.88, 9.614, 19.498], [5.353, 5.766, 16.528], [0.663, 7.665, 19.62], [2.651, 2.771, 21.877], [4.96, 10.351, 11.697], [8.3, 6.218, 19.395], [8.093, 9.776, 15.405], [9.702, 5.59, 13.897], [3.096, 4.487, 20.11], [2.251, 2.996, 18.14], [7.593, 4.038, 17.909], [9.929, 4.109, 17.434], [1.996, 8.318, 13.641], [8.452, 2.198, 16.115], [4.532, 2.847, 15.106], [5.592, 2.369, 16.762], [3.645, 6.184, 16.209], [2.998, 2.156, 14.169], [3.229, 0.152, 15.916], [4.996, 4.069, 11.989], [8.714, 8.288, 16.02], [3.686, 7.844, 13.395], [10.156, 2.419, 19.663], [5.972, 0.98, 14.292], [1.478, 0.465, 16.166], [7.59, 9.67, 20.132], [5.982, 10.138, 13.091], [5.568, 4.012, 13.724]]}, "structure_after_r2SCAN": {"cell_angstrom": [10.5, 10.5, 30.0], "elements": "O O Si O Si Si Si O O O O Si O O O O O O O Si O Si O Si O Si Si O O Si O Si O O O O O Si O O Si O Si Si O O Si O O O O Si Si O O O Si O Si O O O O O O O O Si O Si Si O O O O O Hf O O Hf Hf Hf O O Hf O O O O O Hf O O Hf Hf Hf Hf O O O O O Hf O Hf O O O Hf O O O O O O O Hf Hf Hf Hf Hf O Hf Hf O O O O O O Hf O O Hf O O O Hf O O Hf O O O O O O Zr O O O O O O Zr O Ge O O Ge Ge Ge O O Ge O Ge O", "tags": "101011100100100101101010100100100100001110111010000001001110011101100010112121111111211222211212121111211221211222221111112121111111211112211111111111111111111111111111", "positions_angstrom": [[3.872, 1.193, 10.143], [4.858, 1.587, 7.898], [6.304, 5.216, 10.229], [4.294, 5.002, 6.976], [9.614, 2.659, 12.325], [2.176, 2.365, 12.44], [3.844, 9.447, 16.535], [9.667, 4.363, 6.381], [8.791, 8.791, 8.524], [0.697, 2.961, 12.598], [9.619, 6.216, 8.044], [8.195, 3.984, 7.002], [5.459, 5.74, 11.571], [8.882, 0.385, 5.43], [7.023, 5.058, 6.645], [9.184, 2.793, 10.766], [2.601, 3.229, 6.165], [1.946, 0.927, 11.694], [5.706, 3.653, 10.408], [2.325, 1.642, 6.266], [0.317, 5.141, 15.079], [7.65, 1.052, 6.275], [5.449, 9.833, 16.59], [9.894, 7.629, 8.78], [2.554, 9.32, 10.196], [5.708, 5.776, 7.233], [1.197, 8.036, 6.505], [0.388, 6.083, 12.4], [0.794, 8.129, 8.102], [0.125, 5.529, 6.95], [7.891, 5.244, 10.563], [8.999, 10.402, 8.53], [2.305, 1.253, 7.869], [3.851, 6.324, 14.09], [0.942, 1.291, 5.523], [7.701, 0.554, 7.827], [5.988, 5.991, 8.821], [3.509, 1.893, 8.775], [9.916, 9.235, 12.425], [3.85, 7.617, 11.539], [3.051, 7.751, 10.135], [0.524, 9.231, 5.652], [0.325, 8.897, 13.741], [3.146, 0.065, 11.042], [8.858, 3.827, 13.097], [8.339, 3.732, 8.598], [8.343, 3.783, 16.342], [3.242, 3.494, 8.785], [4.696, 9.592, 7.341], [5.389, 7.23, 6.572], [7.774, 2.646, 6.222], [4.857, 0.524, 6.64], [4.173, 8.086, 7.249], [-0.026, 4.839, 10.095], [3.883, 7.493, 8.743], [3.593, 0.827, 5.657], [8.996, 4.181, 9.999], [5.229, 8.472, 13.753], [0.504, 6.191, 10.827], [1.544, 5.079, 7.61], [6.196, 0.616, 5.742], [9.166, 1.155, 12.672], [3.127, 3.529, 11.718], [10.03, 7.405, 10.346], [0.556, 6.672, 5.884], [9.081, 0.112, 10.183], [1.955, 6.57, 10.225], [10.387, 0.167, 6.009], [2.803, 8.039, 6.388], [2.924, 4.26, 7.38], [8.852, 10.327, 11.794], [10.269, 0.291, 7.62], [5.016, 2.785, 20.968], [8.428, 0.937, 21.459], [6.045, 4.445, 22.469], [7.243, 0.73, 17.953], [1.77, 6.191, 23.446], [8.96, 8.428, 17.448], [3.129, 4.265, 15.502], [1.99, 6.148, 19.368], [6.305, 6.112, 14.39], [5.756, 2.812, 18.598], [7.256, 9.932, 12.081], [8.461, 7.82, 21.412], [9.455, 0.942, 23.223], [7.439, 2.678, 19.823], [0.376, 4.799, 19.64], [6.043, 0.944, 22.476], [8.241, 2.692, 23.57], [3.1, 7.943, 23.407], [6.933, 6.197, 21.85], [2.239, 0.92, 19.912], [3.55, 9.626, 18.121], [1.77, 9.688, 23.449], [3.964, 7.925, 21.56], [6.933, 2.693, 21.851], [1.534, 2.882, 19.714], [8.239, 6.186, 23.566], [0.978, 2.116, 15.616], [5.012, 9.631, 20.826], [3.427, 7.979, 16.001], [10.1, 9.952, 19.637], [9.457, 4.443, 23.211], [7.808, 4.852, 15.249], [1.206, 3.912, 16.356], [3.096, 0.94, 23.397], [0.018, 2.684, 22.507], [1.023, 10.212, 17.454], [6.933, 9.694, 21.854], [8.451, 4.49, 21.374], [2.524, 6.223, 21.585], [8.238, 9.688, 23.576], [0.018, 6.19, 22.51], [0.017, 9.688, 22.519], [6.042, 7.944, 22.478], [0.73, 4.438, 24.283], [4.032, 4.492, 21.579], [3.854, 0.953, 21.334], [5.665, 9.829, 18.712], [8.993, 4.239, 19.294], [6.38, 6.113, 17.9], [5.343, 4.721, 18.845], [9.455, 7.943, 23.219], [9.116, 8.097, 19.382], [3.098, 4.444, 23.395], [5.048, 6.22, 21.044], [4.89, 1.118, 19.259], [2.567, 9.623, 21.576], [0.464, 10.191, 14.663], [2.278, 5.862, 17.293], [6.926, 0.802, 15.9], [5.82, 7.793, 18.608], [0.73, 0.943, 24.292], [8.723, 0.852, 19.446], [2.997, 7.851, 19.707], [7.745, 6.662, 13.333], [9.906, 7.81, 14.669], [1.769, 2.689, 23.444], [0.729, 7.937, 24.291], [7.175, 7.212, 15.939], [1.732, 9.562, 19.232], [5.169, 5.767, 16.252], [0.514, 7.613, 19.348], [2.565, 2.711, 21.611], [4.286, 10.156, 12.103], [8.121, 6.172, 19.174], [7.979, 9.821, 15.149], [9.49, 5.595, 13.742], [2.941, 4.432, 19.843], [2.035, 2.937, 17.904], [7.401, 4.007, 17.681], [9.732, 4.077, 17.192], [1.864, 8.378, 13.387], [8.232, 2.286, 15.794], [4.351, 2.77, 14.906], [5.422, 2.317, 16.571], [3.454, 6.128, 15.943], [3.002, 1.998, 13.76], [3.111, 0.129, 15.675], [4.771, 4.103, 11.868], [8.543, 8.317, 15.774], [3.556, 7.853, 13.235], [10.011, 2.375, 19.414], [5.781, 0.905, 14.147], [1.366, 0.463, 15.932], [7.466, 9.613, 19.86], [5.771, 10.04, 13.014], [5.35, 3.956, 13.565]]}, "run_times": ["melt and quench of 2 cells with the learned potential PET-MAD, 64 runs (168 atoms): 2,061 to 5,232 s each on 4 vCPUs (AMD EPYC, Intel Xeon).", "r²SCAN relaxation, 128 runs (168 atoms): 105 to 713 s each on 16 vCPUs (AMD EPYC, Intel Xeon).", "HSE06 single point, 3 runs (168 atoms): 410 to 518 s each on 16 vCPUs (AMD EPYC)."]}